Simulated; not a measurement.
{"formula": "LaMg3Ni2", "space_group": "C2/m", "property": "relaxed structure and formation energy", "method": {"name": "r²SCAN", "program": "dft", "known_error": "On alloys and other crystals with few anions or none in our tests, it missed measured formation enthalpies by 0.05 eV per atom and volumes by 1.5% on average. Its competing phases and elements may have used any of our builds. Put on one zero, their energies agreed within 0.13 meV per atom in nine of ten, but about one magnetic run in fifty ended in another state."}, "notes": ["A learned potential took the relaxation's first steps, and DFT finished it. No distortion of lower symmetry was looked for, except any that an order of spins or orbitals brings, so the crystal may be unstable against one.", "The hull is built from a list of measured and predicted phases of these elements, in the same method. Most of those were relaxed by a learned potential and then loosely by DFT, which in a few left the potential's cell as it was.", "In our tests the cohesive energies of 22 transition metals missed by 0.4 eV per atom on average, and a compound carries its elements' errors in proportion.", "The states at the Fermi level are averaged over about 0.1 eV.", "A label such as Mg1 counts that element's sites, in the structure's order.", "The formation energy is relative to double hcp La, hcp Mg and ferromagnetic fcc Ni."], "values": {"formation_energy_eV_per_atom": -0.11, "energy_above_hull_meV_per_atom": 80, "cohesive_energy_eV_per_atom": 3.17, "band_gap_eV": 0.0, "states_at_fermi_level_per_eV_per_atom": 0.5, "unenhanced_sommerfeld_coefficient_mJ_per_K2_per_mol_of_atoms": 1.19, "density_g_per_cm3": 4.5, "volume_Å3_per_atom": 20.24, "magnetic_order": "none", "dimensions_of_bonding": 3, "is_polar": false, "nearest_neighbours_Å": {"Ni–Ni": 2.38, "Mg–Ni": 2.65, "La–Ni": 2.88}, "neighbours": {"La": "6 Ni (2 at 2.88, 2 at 3.03 and 2 at 3.28 Å) and 7 Mg at 3.40 to 3.53 Å", "Mg1": "3 Ni at 2.66 Å, 7 Mg at 2.89 to 3.26 Å and 1 La at 3.40 Å", "Mg2": "4 Ni (3 at 2.68 and 1 at 2.73 Å), 5 Mg (2 at 2.87, 2 at 2.89 and 1 at 3.03 Å) and 3 La (2 at 3.49 and 1 at 3.51 Å)", "Mg3": "3 Ni (2 at 2.65 and 1 at 2.78 Å), 5 Mg (2 at 3.01, 1 at 3.03 and 2 at 3.26 Å) and 3 La (1 at 3.48 and 2 at 3.53 Å)", "Ni1": "6 Mg (2 at 2.65, 1 at 2.66 and 3 at 2.68 Å) and 2 La at 3.03 Å", "Ni2": "1 Ni at 2.38 Å, 4 Mg (2 at 2.66, 1 at 2.73 and 1 at 2.78 Å) and 4 La (2 at 2.88 and 2 at 3.28 Å)"}, "lowest_mixture_of_other_formulas": [{"formula": "LaMg2Ni", "space_group": "Cmcm", "share_of_atoms": 0.5, "formation_energy_eV_per_atom": -0.208, "structure_is_from": "the Materials Project"}, {"formula": "Mg2Ni", "space_group": "P6_222", "share_of_atoms": 0.25, "formation_energy_eV_per_atom": -0.123, "structure_is_from": "the Materials Project"}, {"formula": "LaMg2Ni3", "space_group": "P6/mmm", "share_of_atoms": 0.25, "formation_energy_eV_per_atom": -0.221, "structure_is_by_analogy": true}], "energy_above_that_mixture_meV_per_atom": 80}, "structure": {"cell": {"a": 16.327, "b": 4.009, "c": 8.594, "beta": 120.31}, "sites": [["La", "4i", 0.1385, 0, 0.1944], ["Mg", "4i", 0.0368, 0, 0.7017], ["Mg", "4i", 0.3212, 0, 0.0927], ["Mg", "4i", 0.3824, 0, 0.4898], ["Ni", "4i", 0.2075, 0, 0.7341], ["Ni", "4i", 0.4993, 0, 0.138]], "relaxed_in": "r²SCAN", "before_relaxation": {"source": "a calculated one from the Alexandria database", "space_group": "C2/m", "cell": {"a": 16.376, "b": 4, "c": 8.664, "beta": 119.86}, "sites": [["La", "4i", 0.1363, 0, 0.1871], ["Mg", "4i", 0.0359, 0, 0.6979], ["Mg", "4i", 0.3215, 0, 0.0947], ["Mg", "4i", 0.3758, 0, 0.4925], ["Ni", "4i", 0.2099, 0, 0.736], ["Ni", "4i", 0.4994, 0, 0.1401]]}}, "notes_on_the_results": {"notes": ["Another structure of this formula, one built by analogy with a form of LaNi₂Zn₃, in space group P6/mmm, lies 27 meV per atom above the crystal.", "No lower state came from starting with parallel or opposed spins."]}, "run_times": {"relaxation_and_ground_state": ["The learned potential PET-OMat, first guess at the structure, which DFT may not use (12 atoms): 7 s on 4 vCPUs (AMD EPYC).", "r²SCAN single point, 4 runs (12 atoms): from 12 s (135 k-points, light settings) to 22 s (48 k-points, spin-polarised) on 4 vCPUs (AMD EPYC), summing to 67 s.", "r²SCAN single point, 9 runs: from 8 s (12 atoms, 135 k-points, spin-polarised, light settings) to 28 s (24 atoms, 96 k-points, spin-polarised, light settings) on 16 vCPUs, summing to 2.0 min.", "r²SCAN relaxation (12 atoms, 200 k-points, 6 steps): 20 s on 16 vCPUs (AMD EPYC).", "r²SCAN single point with band energies (12 atoms, 200 k-points, bands at 258 k-points): 17 s on 16 vCPUs (AMD EPYC).", "Together these used 47 vCPU-minutes."]}}